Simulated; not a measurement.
{"formula": "Rb2TiSi6O15", "space_group": "Cc", "property": "second-order optical susceptibility", "method": {"name": "r²SCAN perturbation theory to third order, for the electrons at low frequency with the ions held", "program": "The DFT code, with our own scripts for the figures over directions", "known_error": "In our tests on 17 crystals with gaps over 1.5 eV in r²SCAN, a main entry was typically 15% from the one measured with infrared light and at worst 3 times it, in NaNO₂, and small entries were far rougher."}, "notes": ["The response has local fields but no excitons, and keeps r²SCAN's own gap, which is about 4.2 eV on its k-mesh, though a mesh can miss the band edges.", "d is half of χ⁽²⁾, in Voigt's notation with x along a, y along b and z normal to both. Symmetry, and Kleinman's at low frequency, gives the entries that aren't listed, and all change sign in the inverted crystal.", "A powder's d is Kurtz and Perry's root mean square over orientations, which ignores phase matching. The largest d is a size, without its sign.", "Miller's ratio is the powder's d over the cube of the mean linear susceptibility.", "The remaining notes are on the crystal's structure and ground state.", "In a wide-gap oxide of Ti, V, Nb, Ta, Mo or W, the gap in r²SCAN is typically 0 to 15% below the measured edge of absorption, by our tests."], "values": {"powder_d_pm_per_V": 0.22, "largest_d_with_pump_and_harmonic_polarised_alike_pm_per_V": 0.49, "light_polarised_for_that_d": "at θ = 53° from z and φ = 180° from x", "d_pm_per_V": {"d31": -0.22, "d11": 0.2, "d13": 0.14, "d32": -0.09, "d33": -0.05, "d12": -0.03}, "refractive_indices_for_light_polarised": {"at θ = 85° from z and φ = 180° from x": 1.612, "along b": 1.62, "at θ = 5° from z and φ = 0° from x": 1.641}, "miller_ratio_pm_per_V": 0.049}, "structure": {"cell": {"a": 12.765, "b": 7.346, "c": 15.123, "beta": 105.09}, "sites": [["Rb", "4a", 0, 0.1237, 0], ["Rb", "4a", 0.0167, 0.3682, 0.3319], ["Ti", "4a", 0.283, 0.2601, 0.9274], ["Si", "4a", 0.0578, 0.1787, 0.7673], ["Si", "4a", 0.2222, 0.4315, 0.5615], ["Si", "4a", 0.2359, 0.0743, 0.2778], ["Si", "4a", 0.2871, 0.0278, 0.5906], ["Si", "4a", 0.3242, 0.4488, 0.2665], ["Si", "4a", 0.4962, 0.1022, 0.0775], ["O", "4a", 0.0443, 0.3012, 0.6762], ["O", "4a", 0.0971, 0.4997, 0.5501], ["O", "4a", 0.1057, 0.0214, 0.2498], ["O", "4a", 0.1343, 0.2765, 0.8545], ["O", "4a", 0.2164, 0.2096, 0.556], ["O", "4a", 0.2374, 0.1405, 0.027], ["O", "4a", 0.2364, 0.2968, 0.2808], ["O", "4a", 0.2694, 0.4937, 0.9811], ["O", "4a", 0.2897, 0.0074, 0.1972], ["O", "4a", 0.2975, 0.4886, 0.6608], ["O", "4a", 0.2981, 0.02, 0.8716], ["O", "4a", 0.3355, 0.3819, 0.8336], ["O", "4a", 0.4148, 0.0625, 0.5914], ["O", "4a", 0.4369, 0.2398, 0.9991], ["O", "4a", 0.441, 0.3445, 0.2892]], "relaxed_in": "r²SCAN", "starting_structure": "a measured one from the Crystallography Open Database"}, "ground_state": {"method": "r²SCAN", "program": "dft", "energy_above_hull_meV_per_atom": 0, "magnetic_order": "none"}, "run_times": {"this_property": ["r²SCAN DFPT Raman tensors and χ⁽²⁾ with their ground state (48 atoms, 9 k-points, 18-point k-mesh for the density and further k-points of its own for the field's response): 5.2 min on 16 vCPUs (Intel Xeon)."]}}